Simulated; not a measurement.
{"formula": "CsLiPbCl4", "space_group": "P2_1/m", "property": "orbital make-up of the electronic states", "method": {"name": "r²SCAN+rVV10, with Löwdin's projections of the states", "program": "our DFT code", "known_error": "In our tests on 61 crystals, our DFT code and VASP agreed within 0.05 eV on a centre and 1 point on a share nine times in ten, but another choice of orbitals often changes a share by 10 to 60% of itself, and typically moves a centre by 0.1 eV, or by 0.3 for an early metal's d and 0.7 for a metal's p."}, "notes": ["Our DFT code projects the states on free atoms' orbitals, made orthogonal by Löwdin's method, and our own script averages over energy, so counts and shares are approximate.", "A shell's centre is the mean energy of the middle 80% of its filled states, over all its element's atoms, and its marks are the means around their 10% and 90% points. Its count includes its share of the bonds, so a formally empty shell has one too.", "Energies are from the valence-band top, and states are counted down to −17 eV. A shell may have gaps between its marks, so its centre is a mean and needn't be a level. Weight in a distant band can pull a mark far out, and the centre too.", "The shares of the highest filled and the lowest empty state are means over any states that are degenerate with them. Those within 0.3 eV can differ, since a flatter band nearby can outweigh that state.", "The rest of the states lies in shells that aren't named, such as most elements' outer s, or in no orbital, as between the atoms. Most metals' empty p shells aren't projected on, so their neighbours' counts and shares take in part of that weight.", "The empty d shell of Cs isn't projected on, so the other atoms' shares take in part of that weight.", "These states are calculated without spin–orbit coupling, which would split Cs 5p and Pb 6p.", "The remaining notes are on the crystal's structure and ground state.", "Without spin–orbit coupling, the gap in r²SCAN+rVV10 of a halide of Tl or Pb is typically about 10% too narrow.", "With spin–orbit coupling a gap in r²SCAN+rVV10 is usually too narrow, so it needn't be nearer the real one than the gap without."], "caution": "The crystal's structure or ground state is in some doubt; see the notes after the results.", "structure": {"cell": {"a": 6.44, "b": 6.975, "c": 10.015, "beta": 118.51}, "sites": [["Cs", "2e", 0.1533, 0.25, 0.4314], ["Li", "2e", 0.6666, 0.25, 0.8074], ["Pb", "2e", 0.2755, 0.25, 0.9568], ["Cl", "2e", 0.841, 0.25, 0.6557], ["Cl", "2e", 0.9347, 0.25, 0.0596], ["Cl", "4f", 0.4196, 0.5062, 0.781]], "relaxed_in": "r²SCAN+rVV10", "starting_structure": "a calculated one from the Alexandria database"}, "values": {"filled_shells": {"Cs 5p": {"electrons_per_atom": 6.0, "centre_eV": -6.38, "lower_mark_eV": -6.5, "upper_mark_eV": -6.1}, "Pb 6s": {"electrons_per_atom": 2.0, "centre_eV": -5.78, "lower_mark_eV": -6.9, "upper_mark_eV": -0.3}, "Pb 6p": {"electrons_per_atom": 1.2, "centre_eV": null, "lower_mark_eV": null, "upper_mark_eV": -1.7}, "Cl 3p": {"electrons_per_atom": 5.6, "centre_eV": -1.47, "lower_mark_eV": -2.7, "upper_mark_eV": -0.6}}, "shares_within_0.3_eV_of_the_valence_band_top_percent": {"Cl 3p": 82, "Pb 6s": 17, "the rest": 1}, "shares_within_0.3_eV_of_the_conduction_band_bottom_percent": {"Pb 6p": 75, "Cl 3p": 14, "the rest": 11}, "shares_of_the_highest_filled_state_percent": {"Cl 3p": 83, "Pb 6s": 15, "the rest": 1}, "shares_of_the_lowest_empty_state_percent": {"Pb 6p": 73, "Cl 3p": 15, "the rest": 12}}, "ground_state": {"method": "r²SCAN+rVV10", "program": "our DFT code", "energy_above_hull_meV_per_atom": 25, "magnetic_order": "none"}, "notes_on_the_results": {"notes": ["Part of Pb 6p lies far down, among the s bands, which pull its lower mark down to −13.8 eV, and can pull its centre too, which comes out at −3.89 eV, so neither is given as a value.", "The highest energy at which Cs 5p holds most of the states is −6.16 eV, with no empty range between that and the next filled states.", "The remaining notes are on the crystal's structure and ground state.", "The crystal's relaxation moved far from the starting structure."]}, "run_times": {"this_property": ["Our DFT code, r²SCAN+rVV10 single point with density of states (14 atoms, 48 k-points, 504-point k-mesh for the density of states): 60 s on 16 vCPUs (Intel Xeon)."]}}